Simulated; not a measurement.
{"formula": "BaIn2Se4", "space_group": "Cccm", "property": "band gap", "method": {"name": "HSE06, without phonons or spin–orbit coupling, but for the values that name the coupling", "program": "dft", "known_error": "In our tests on 150 semiconductors to which it gave 1 to 4 eV, HSE06 missed the measured gap by 0.3 eV on average, and was up to about 1 eV too narrow in ionic ones."}, "notes": ["The change that spin–orbit coupling makes to the gap is from HSE06 made self-consistent with it.", "In our tests on 16 gaps under 4 eV, HSE06 with the coupling was 0.2 eV narrower than measured on average, and it can be 1 eV narrower in an ionic crystal."], "caution": "The crystal's structure or ground state is in some doubt; see the notes after the results.", "structure": {"cell": {"a": 6.778, "b": 11.29, "c": 11.413}, "sites": [["Ba", "4a", 0, 0, 0.25], ["In", "8l", 0.0021, 0.2672, 0], ["Se", "8k", 0.25, 0.25, 0.1742], ["Se", "8l", 0.2275, 0.9239, 0]], "relaxed_in": "r²SCAN+rVV10", "starting_structure": "a calculated one from the Open Quantum Materials Database"}, "values": {"band_gap_eV": 2.83, "gap_type": "direct", "valence_top_at": "Γ", "conduction_bottom_at": "Γ", "least_direct_gap_eV": 2.83, "band_gap_with_spin_orbit_eV": 2.68, "least_direct_gap_with_spin_orbit_eV": 2.68}, "measured": ["Measured on BaIn2Se4 (Fddd): band gap 2.62 eV (single crystal, 11 K, optical energy gap)."], "ground_state": {"method": "r²SCAN+rVV10", "program": "dft", "energy_above_hull_meV_per_atom": 7, "band_gap_eV": 2.36, "magnetic_order": "none"}, "notes_on_the_results": {"notes": ["The remaining notes are on the crystal's structure and ground state.", "The crystal lies 7 meV per atom above another structure of this formula, one from the Materials Project in space group Fddd."]}, "run_times": {"this_property": ["HSE06 single point with band energies, 2 runs (14 atoms, bands at 3 k-points): 19 s (12 k-points) and 28 s (24 k-points) on 16 vCPUs (AMD EPYC).", "r²SCAN+SOC single point with band energies (14 atoms, 18 k-points, with a search for the band edges over many further k-points): 15 s on 16 vCPUs (AMD EPYC).", "HSE06+SOC single point (14 atoms, 12 k-points): 88 s on 16 vCPUs (AMD EPYC).", "r²SCAN single point, 2 runs (14 atoms): 12 s (24 k-points) and 27 s (108 k-points) on 4 vCPUs (AMD EPYC).", "r²SCAN single point with band energies (14 atoms, 24 k-points, bands at 44 k-points): 12 s on 16 vCPUs (AMD EPYC).", "r²SCAN single point with band energies, 2 runs (14 atoms, 24 k-points): 14 s (bands at 6 k-points) and 17 s (bands at 9 k-points) on 4 vCPUs (AMD EPYC).", "Together these used 48 vCPU-minutes."]}}